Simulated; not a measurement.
{"formula": "CaH2", "space_group": "Pnma", "property": "point defect", "of": {"defect": "Y on Ca's site"}, "method": {"name": "r²SCAN supercell at one k-point, searched from several starting structures in PBEsol, corrected for its size, and set against HSE06's band edges", "program": "VASP 6.6.1, with our DFT code for the band edges and the permittivity, and pydefect 0.10.1 for the correction"}, "notes": ["Charges from +1 to −1 were calculated, in a supercell of 72 atoms whose images lie 9.6 Å apart. There, at one mean-value k-point, away from Γ, VASP relaxed ten defect structures with PBEsol, and then, with r²SCAN, the best at each charge that the defect held. A relaxation stops, often at its first step in the second functional, once it is predicted to gain under 4 meV more in the first or 8 meV in the second, and that gain is counted. One that runs out of steps may have up to 50 meV left. The size correction (after Kumagai and Oba) uses a static permittivity of 10.5 to 11.1 by axis.", "Only the nearest neighbours are listed, so longer bonds may be left out. Where Y has a partly filled d shell, its levels are less sure, since r²SCAN misplaces such a shell. HSE06 often makes so wide a gap too narrow, by a few tenths of an eV or, in the widest, by over 2 eV, so levels may lie further from one edge or both than is given, and one just inside the true gap may be missed. The edges' error also passes into the formation energies of charged states, and of those with a shallow or localised carrier.", "The remaining notes are on the crystal's structure and ground state.", "The gap in r²SCAN is typically 20 to 30% too narrow, by our tests."], "caution": "Some of these results are doubtful; see the notes after them.", "structure": {"cell": {"a": 5.888, "b": 3.555, "c": 6.759}, "sites": [["Ca", "4c", 0.2392, 0.25, 0.1111], ["H", "4c", 0.3557, 0.25, 0.4278], ["H", "4c", 0.4737, 0.25, 0.8238]], "relaxed_in": "r²SCAN", "starting_structure": "a measured one from the Crystallography Open Database"}, "values": {"host_band_gap_eV": 4.05, "stable_charges": [1, 0], "transition_levels": [{"charges": "+1/0", "above_valence_band_eV": 3.79, "below_conduction_band_eV": 0.26}], "formation_energy_with_fermi_level_at_valence_band_top_eV": {"+1": -2.66, "0": 1.13}, "formation_energy_with_fermi_level_in_mid_gap_eV": -0.63, "growth_for_these_energies": {"favours_the_defect": "most", "chemical_potentials_from_elements_at_0_K_eV": {"Y": -0.38, "Ca": 0.0}, "in_equilibrium_with": ["solid YH₂ from the Materials Project"]}, "unpaired_electrons": {"+1": 0, "0": 1}}, "ground_state": {"method": "r²SCAN", "program": "our DFT code", "energy_above_hull_meV_per_atom": 0, "magnetic_order": "none"}, "notes_on_the_results": {"notes": ["Aligned by the mean electrostatic potential, HSE06's valence-band top lies 0.34 eV below r²SCAN's, and its conduction-band bottom 0.21 eV above r²SCAN's, whose gap is 3.50 eV with the supercell's settings. Unless it is said below, a deep level stays put while those edges move, so its depth changes by that edge's shift.", "At a charge of 0 the electron has a wide orbital made of the band's own states, so that electron's energy is counted from the conduction-band bottom, and moves with it from r²SCAN to HSE06.", "At a charge of +1, it has 9 H at 2.15 to 2.37 Å, where Ca had 9 H at 2.24 to 2.61 Å. At a charge of 0, with one unpaired electron, it has 9 H at 2.16 to 2.41 Å, where Ca had 9 H at 2.24 to 2.61 Å.", "The following capture's numbers are only for information, and aren't settled, since a carrier has a wide orbital, which so small a cell confines. At a charge of 0 the defect can capture a hole from the valence-band top, which frees 3.79 eV. The atoms then move, by 0.5 amu^½ Å in mass-weighted distance, and give 0.26 eV to phonons, so the emission peaks at 3.53 eV. Of that relaxation, 0.23 eV is the correction for the cell's size, mostly for the ions' polarisation beyond it. The motion and its forces are only those within the cell. They relax too little within the cell for the phonons' energy to be told from noise, but by a classical estimate the band is 0.27 eV wide at half its height at 300 K. As it came, that energy is 61 meV, for a Huang–Rhys factor of 4.2, which is only for information. The two states' parabolas cross 12.1 eV up, which is the classical barrier to capture without light. Any error in HSE06's gap passes into these energies.", "At a charge of −1 the extra electrons spread widely from each of the search's usual starting structures that settled in PBEsol, whose conduction band lies too low. So four distorted starting structures were relaxed again at a k-point where that band lies 0.34 eV higher. None gave a settled structure with those electrons localised in the gap. A DX centre isn't ruled out.", "With the Fermi level at the valence-band top, the formation energy is 5.25 eV at a charge of −1. By these runs that charge is never stable, and in a larger cell the defect may not keep it.", "H₂ is taken as no richer than at 1000 K and 1 bar, and all else is at 0 K. With the Fermi level less than 2.66 eV above the valence-band top its energy is below zero, so it would form until it had pushed the Fermi level back.", "The remaining notes are on the crystal's structure and ground state.", "Only estimates put some other structures of this formula higher, so one may still be lower. They rest partly on a stored DFT result in VASP's r²SCAN, shifted by a fit to the scale of our DFT code's r²SCAN, and partly on a structure that a learned potential relaxed, and DFT didn't."], "on_the_method": {"known_error": "Twenty donors' levels were 0.15 eV from measured ones on average, but the seven deeper than 0.1 eV were 0.4 off and the worst 1.4; formation energies were 0.5 eV off for Schottky and Frenkel pairs, nearly all in halides, and a like calculation of neutral oxygen vacancies was 0.8 eV off."}}, "run_times": {"this_property": ["Our DFT code, r²SCAN single point (12 atoms, 60 k-points): 5 s on 4 vCPUs (AMD EPYC).", "Our DFT code, HSE06 single point with band energies (12 atoms, 54 k-points, bands at 5 k-points): 27 s on 16 vCPUs (AMD EPYC).", "Our DFT code, r²SCAN single point with band energies (12 atoms, 160 k-points, bands at 4 k-points): 8 s on 4 vCPUs (AMD EPYC).", "Our DFT code, r²SCAN DFPT Γ-point phonons, permittivity and Born charges with their ground state (12 atoms, 60 k-points, further k-points of its own for the field's response): 12 s on 16 vCPUs (AMD EPYC).", "pydefect, finite-size charge corrections, 12 runs: 2 to 3 s each on 4 vCPUs (AMD EPYC), summing to 33 s.", "Its runs, timed or not, include those on the perfect crystal, and any on an element, but not those behind its hull of competing phases."]}}